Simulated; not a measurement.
{"formula": "Bi2SiO5", "space_group": "Cmc2_1", "property": "Seebeck coefficient against doping and temperature", "of": {"carriers": "electrons"}, "method": {"name": "Boltzmann equation at a constant relaxation time, on HSE06's bands with spin–orbit coupling, as our own script fitted them to its levels and r²SCAN's", "program": "The DFT code and BoltzTraP2 26.3.1", "known_error": "In our only tests with gaps over 1 eV in r²SCAN, on three oxides and TiCoSb, whose gaps reach 2.2 eV, it fell short of all 14 measured coefficients, typically by a third."}, "notes": ["BoltzTraP2 interpolated the bands from 200 k-points that symmetry leaves distinct, and misses further points near the edges by about 1 meV.", "Each mass is that of one parabolic band with as many electrons and the same conductivity or Seebeck coefficient.", "The values without an axis are for grains of all orientations side by side.", "While one sign of carrier conducts, the coefficient depends on how the relaxation time changes with energy, and not on its length. The second set of values has scattering in proportion to the density of states, which in doped crystals missed measurements by more, nearly always falling short, and sometimes had the wrong sign.", "The highest power factor is sought among the dopings of 10¹⁷ to 10²¹ per cm³ that give the coefficient the carriers' own sign, and leave the Fermi level within 0.5 eV of the gap.", "Doping only moves the Fermi level in the static crystal's bands, which is crude at 10²¹ per cm³. Phonon drag and polarons are left out, and whether the crystal can be so doped or so heated isn't calculated.", "The remaining notes are on the crystal's structure and ground state.", "With spin–orbit coupling a gap in r²SCAN is usually too narrow, so it needn't be nearer the real one than the gap without."], "values": {"net_doping_per_cm3": [1e+18, 1e+19, 1e+20, 1e+21], "seebeck_coefficient_microvolt_per_K": {"300 K": [-485, -289, -112, -17], "600 K": [-566, -368, -178, -34], "900 K": [-610, -412, -218, -52]}, "seebeck_coefficient_with_scattering_by_density_of_states_microvolt_per_K": {"300 K": [-447, -253, -84, -10], "600 K": [-529, -332, -147, -17], "900 K": [-576, -379, -188, -23]}, "seebeck_coefficient_by_axis_microvolt_per_K": {"a": {"300 K": [-497, -300, -113, -15], "600 K": [-557, -359, -160, -41], "900 K": [-592, -393, -196, -80]}, "b": {"300 K": [-484, -288, -112, -17], "600 K": [-566, -369, -179, -34], "900 K": [-611, -413, -219, -51]}, "c": {"300 K": [-484, -288, -112, -17], "600 K": [-566, -369, -179, -34], "900 K": [-611, -413, -219, -51]}}, "conductivity_over_relaxation_time_1e18_per_ohm_m_s": {"300 K": [0.041, 0.41, 4.1, 32], "600 K": [0.04, 0.4, 3.9, 31], "900 K": [0.038, 0.38, 3.8, 30]}, "conductivity_over_relaxation_time_by_axis_1e18_per_ohm_m_s": {"a": {"300 K": [0.0064, 0.065, 0.7, 3.0], "600 K": [0.0064, 0.064, 0.62, 3.0], "900 K": [0.0057, 0.057, 0.54, 3.2]}, "b": {"300 K": [0.059, 0.59, 5.8, 47], "600 K": [0.057, 0.57, 5.6, 46], "900 K": [0.055, 0.55, 5.4, 44]}, "c": {"300 K": [0.058, 0.58, 5.7, 46], "600 K": [0.056, 0.56, 5.5, 45], "900 K": [0.054, 0.54, 5.3, 43]}}, "fermi_level_above_the_conduction_band_bottom_eV": {"300 K": [-0.08, -0.02, 0.07, 0.41], "600 K": [-0.22, -0.1, 0.05, 0.4], "900 K": [-0.37, -0.19, 0.01, 0.39]}, "conductivity_mass_in_electron_masses": {"300 K": [0.68, 0.68, 0.69, 0.88], "600 K": [0.7, 0.71, 0.72, 0.9], "900 K": [0.73, 0.74, 0.75, 0.94]}, "seebeck_mass_in_electron_masses": {"300 K": [0.93, 0.93, 0.89, 0.57], "600 K": [0.88, 0.88, 0.85, 0.57], "900 K": [0.82, 0.82, 0.8, 0.59]}, "highest_power_factor_over_relaxation_time_1e10_W_per_m_K2_s": {"300 K": 5.3, "600 K": 13, "900 K": 19}, "doping_at_that_power_factor_per_cm3": {"300 K": 6e+19, "600 K": 1e+20, "900 K": 2e+20}, "seebeck_coefficient_at_that_power_factor_microvolt_per_K": {"300 K": -146, "600 K": -152, "900 K": -162}, "gap_of_these_bands_eV": 3.68}, "structure": {"cell": {"a": 15.232, "b": 5.491, "c": 5.341}, "sites": [["Bi", "8b", 0.1654, 0.2186, 0], ["Si", "4a", 0, 0.3224, 0.4383], ["O", "4a", 0, 0.4777, 0.7037], ["O", "8b", 0.0909, 0.1742, 0.418], ["O", "8b", 0.2512, 0.4865, 0.2249]], "relaxed_in": "r²SCAN", "starting_structure": "a calculated one from the Materials Project"}, "ground_state": {"method": "r²SCAN", "program": "dft", "energy_above_hull_meV_per_atom": 11, "magnetic_order": "none"}, "notes_on_the_results": {"notes": ["The bands are r²SCAN's, corrected by a fit to HSE06's own levels at 38 k-points. Near the edges the fit misses a point that is left out of it by about 4 meV, on average.", "The bands have a gap of 3.68 eV, against a gap of 2.96 eV in r²SCAN with spin–orbit coupling.", "Within 0.3 eV of their bottom, the conduction bands have minima at a point near k = (0.53, 0, 0) (2 valleys, with one spin) and at the zone-boundary point k = (1, 0, 0) (one valley, with one spin, 0.02 eV higher). Here k is in the reciprocal axes of the conventional cell. Valleys with a barrier of under 15 meV between them count as one. Where the coupling parts the spins, a valley that is named for a point may lie beside it.", "The remaining notes are on the crystal's structure and ground state.", "Without spin–orbit coupling, a wide gap in r²SCAN of an oxide of Bi is typically within about 10% of the measured edge of absorption."]}, "run_times": {"this_property": ["r²SCAN+SOC single point with band energies, 5 runs (16 atoms, 36 k-points): from 17 s (bands at 8 k-points) to 2.3 min (bands at 85 k-points) on 16 vCPUs, summing to 5.1 min.", "Gaussian-process model of a hybrid's correction to the bands, 3 runs: 1 to 3 s each on 4 vCPUs (AMD EPYC), summing to 6 s.", "HSE06+SOC single point with band energies, 3 runs (16 atoms, 3×3×3 k-mesh, light settings): from 6.0 min (bands at 9 k-points) to 7.4 min (bands at 12 k-points) on 16 vCPUs (AMD EPYC), summing to 20 min.", "BoltzTraP2, band interpolation and Boltzmann transport (16 atoms, 20 bands, 200 irreducible k-points): 6 s on 4 vCPUs (AMD EPYC).", "BoltzTraP2, band interpolation and search for valleys (16 atoms, 20 bands, 200 irreducible k-points): 3 s on 4 vCPUs (AMD EPYC).", "Together these used 6.7 vCPU-hours."]}}